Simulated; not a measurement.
{"formula": "Rb2Sb2OF10", "space_group": "P2_1/c", "property": "effective masses", "method": {"name": "r²SCAN without spin–orbit coupling or phonons, as the bare bands' conductivity masses, averaged over each edge's carriers at 300 K", "program": "The DFT code and BoltzTraP2 26.3.1", "known_error": "We have no test on bands as narrow as its holes', whose masses depend strongly on the functional, and whose real carriers often hop as small polarons, while in our tests the electrons' masses of 12 semiconductors were 8% off HSE06's."}, "notes": ["A carrier's mass is the harmonic mean over directions.", "The distance to the next band is the least at one k-point, among the states within 0.1 eV of the edge.", "A density-of-states mass gives the effective density of states at 300 K, and can lie under the conductivity mass where a band isn't parabolic.", "Values are capped at 50 mₑ. A heavier mass is only rough, and the interpolation's noise can make it far too light.", "The remaining notes are on the crystal's structure and ground state.", "The gap of a halide in r²SCAN is typically 25 to 35% too narrow, by our tests."], "caution": "Some of these results are doubtful; see the notes after them.", "structure": {"cell": {"a": 7.993, "b": 15.183, "c": 10.815, "beta": 129.81}, "sites": [["Rb", "4e", 0.0393, 0.0438, 0.3334], ["Rb", "4e", 0.286, 0.1822, 0.0398], ["Sb", "4e", 0.1619, 0.7411, 0.9426], ["Sb", "4e", 0.4297, 0.5733, 0.6889], ["O", "4e", 0.1985, 0.6578, 0.5656], ["F", "4e", 0.0144, 0.682, 0.0043], ["F", "4e", 0.1111, 0.2107, 0.2391], ["F", "4e", 0.0987, 0.6416, 0.8115], ["F", "4e", 0.2611, 0.5017, 0.717], ["F", "4e", 0.287, 0.7022, 0.3612], ["F", "4e", 0.3155, 0.5044, 0.5014], ["F", "4e", 0.3413, 0.512, 0.1867], ["F", "4e", 0.381, 0.1333, 0.8319], ["F", "4e", 0.44, 0.1323, 0.6124], ["F", "4e", 0.4296, 0.6888, 0.1145]], "relaxed_in": "r²SCAN", "starting_structure": "a calculated one from the Materials Project"}, "values": {"electron_mass_mₑ": 0.87, "electron_masses_by_direction_mₑ": {"at 6° from [10−1]": 0.92, "across that direction": 0.84}, "electron_density_of_states_mass_mₑ": 0.84, "effective_density_of_conduction_states_at_300_K_per_cm3": 1.9e+19, "conduction_bottom_at": "Γ", "distance_to_the_next_conduction_band_eV": 0.21, "hole_mass_mₑ": "over 50", "hole_masses_by_direction_mₑ": {"at 8° from c": "over 50", "along b": "over 50", "at 8° from the normal to the bc plane": "over 50"}, "hole_density_of_states_mass_mₑ": 36, "effective_density_of_valence_states_at_300_K_per_cm3": 5.4e+21, "valence_top_at": "Γ", "distance_to_the_next_valence_band_eV": 0.0}, "ground_state": {"method": "r²SCAN", "program": "dft", "energy_above_hull_meV_per_atom": 0, "magnetic_order": "none"}, "notes_on_the_results": {"notes": ["Holes, whose edge lies at Γ: 410 mₑ at 8° from c, 1000 along b and 2000 at 8° from the normal to the bc plane, with a harmonic mean of 770. Their density-of-states mass, with all bands and valleys, is 35.9 mₑ. At the edge's own wavevector, the next band lies 0.01 eV lower. Among the states within 0.1 eV of the edge, that vertical distance falls to zero.", "A check of the slopes at some points suggests that the interpolation makes the holes about 9% too heavy."]}, "run_times": {"this_property": ["r²SCAN single point with band energies, 7 runs (60 atoms, 12 k-points): from 10 s (bands at 1 k-point) to 2.4 min (bands at 320 k-points) on 16 vCPUs, summing to 9.4 min.", "BoltzTraP2, band interpolation and Boltzmann transport (60 atoms, 10 bands, 380 irreducible k-points): 13 s on 4 vCPUs (AMD EPYC).", "Together these used 2.5 vCPU-hours."]}}